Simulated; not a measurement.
{"material": "amorphous SiO₂/largely crystalline HfO₂ with an oxide layer of 50% Ca and 50% Pr", "family": "dipole layers between amorphous silica and largely crystalline hafnia", "design": {"dopant": "Pr", "codopant": "Ca", "share": 50}, "added_cations_1e14_per_cm2": {"Ca": 3.63, "Pr": 3.63}, "method": "Learned potentials made this structure. NEP89 quenched the two films, and PET-MAD relaxed them, and then, with every mass set to 25 u, melted the middle of the stack at 5000 K, held it at 3200 K for 4.5 ps, cooled it to 1400 K in 9 ps and then to 100 K, and relaxed it. r²SCAN in our DFT code at 500 eV (PAW, Γ point, dipole correction) then relaxed it for up to 12 steps, towards 0.12 eV/Å. Atoms tagged 0 stayed where the potentials put them, and those tagged 2 moved as one body. The undoped stacks' and crystalline oxides' values were calculated beforehand in our DFT code, with the same PAW files. A threshold shift is the vacuum step of a blank, which is the same stack with a layer of HfO₂, less this stack's. The learned potential is poor for open 4f shells, so it melted La in place of Pr, and only the DFT relaxation tells the two apart. There Pr is trivalent, with its 4f electrons held in the core, so their levels are left out of the gap.", "check_against_measurements": "This method missed its check: for six elements, differences between mean shifts were 0.32 V off, where 0.25 was allowed and predicting no change gives 0.44. That supports a large change's direction, and not its size. The other quantities are unchecked. No measured shift was compared for Ca. No measured shift was compared for Pr.", "limits": "There is no silicon channel, gate metal or fixed charge, and the layer was put at the interface by hand. The potentials have no explicit long-range electrostatics. PET-MAD's energies favour large dipoles more than r²SCAN's do, so it probably exaggerates differences between layers. The slab's free faces can set its gap. The melt's height is fixed by an assumed volume for each oxide, which the added thickness mostly repeats.", "note": "This is one small glass. Its step scatters from glass to glass by 0.6 to 1.2 V, depending on the layer, so only the mean of many is a prediction. A state's shares are as our DFT code divides it among the atoms, and another division would give other shares.", "caution": "Some of these results are doubtful; see the notes after them.", "zero_of_the_shifts": "The blank only adds HfO₂ to HfO₂, which should shift nothing, yet its vacuum step lies 0.26 ± 0.05 V from that of the stack with no layer, for an unknown cause. So the zero of these shifts is unsure by about that much, and those from the blank were mostly more negative than the measured ones.", "threshold_shift_of_all_cells_V": {"mean": -0.807, "standard_error": 0.086, "cells": 125, "mean_from_the_stack_with_no_layer": -0.549}, "r2SCAN": {"vacuum_step_hafnia_less_silica_eV": -0.68, "slab_gap_eV": 4.465, "highest_filled_state_shares": {"Si": 0.0, "O": 0.95, "Hf": 0.05, "Ca": 0.0, "Pr": 0.0}, "lowest_empty_state_shares": {"Si": 0.02, "O": 0.43, "Hf": 0.52, "Ca": 0.02, "Pr": 0.01}, "threshold_shift_V": -1.014, "largest_force_left_eV_per_angstrom": 0.104, "dopants": {"Ca": {"effective_coordination_number": 5.04, "oxygen_bond_angstrom": 2.371, "share_of_its_oxygens_on_Si": 0.75, "share_of_its_oxygens_on_Hf": 0.3}, "Pr": {"effective_coordination_number": 5.76, "oxygen_bond_angstrom": 2.434, "share_of_its_oxygens_on_Si": 0.47, "share_of_its_oxygens_on_Hf": 0.58}}, "Si_O_Si_bridges": 41, "oxygens_on_one_Si": 14, "O_O_bonds": 0}, "structure_from_the_learned_potentials": {"cell_angstrom": [10.5, 10.5, 29.0], "elements": "Si O O O O O Si O O O O O Si Si O Si O O O Si O O O Si O Si Si Si O O Si Si O Si Si Si O O O Si Si O Si O O Si O O O O O Si O Si O O O O Si O Si O Si O O O O O O O O O O O O O O O Hf Hf O O O O O Hf Hf Hf Hf O O O O O O O Hf O Hf Hf O Hf O Hf Hf O O O O O Hf O O O O O O Hf O O O Hf O O Hf Hf O Hf O O Hf O Hf Hf O Hf O O O O O O Hf Hf O Ca O O O Pr Ca O Pr Pr Pr O Ca Ca O O O O", "tags": "110111110011111110000100100001110110001000001000001010101010001011100111111222121221212111212211212222212221112112122112121111122212212211122211111111111111111111", "positions_angstrom": [[9.415, 2.423, 11.638], [8.378, 7.242, 13.706], [5.498, 1.942, 7.903], [5.872, 7.802, 12.073], [8.584, 1.244, 12.304], [4.35, 1.198, 12.55], [2.604, 7.024, 9.518], [10.458, 3.016, 12.737], [8.62, 5.064, 6.804], [3.021, 6.167, 8.11], [2.427, 2.855, 12.082], [8.515, 3.583, 10.994], [6.768, 8.737, 11.073], [5.652, 4.513, 12.31], [4.379, 5.414, 12.773], [9.223, 7.408, 12.353], [6.713, 5.353, 11.416], [2.45, 4.68, 5.901], [6.457, 4.384, 8.132], [3.416, 8.642, 6.365], [3.221, 0.674, 7.543], [8.293, 5.76, 9.339], [1.993, 8.897, 7.161], [6.089, 3.212, 7.081], [5.089, 9.538, 13.912], [8.752, 9.887, 7.426], [2.376, 6.126, 6.595], [6.188, 8.374, 7.916], [5.011, 3.895, 6.078], [3.733, 1.537, 10.029], [3.004, 6.214, 12.414], [3.844, 2.31, 11.54], [9.232, 0.253, 6.126], [8.2, 5.158, 10.824], [1.522, 5.958, 15.06], [0.744, 7.982, 7.687], [3.233, 3.182, 7.896], [9.786, 8.64, 7.598], [1.036, 7.531, 9.219], [7.53, 5.58, 7.92], [8.826, 3.444, 6.705], [0.48, 1.343, 7.744], [0.002, 1.269, 6.184], [3.533, 9.895, 5.334], [3.477, 8.288, 9.832], [3.462, 3.5, 6.297], [7.404, 2.807, 6.234], [4.726, 8.61, 7.298], [8.807, 0.345, 8.745], [3.287, 2.171, 5.39], [8.349, 8.347, 11.263], [3.953, 1.818, 8.445], [1.136, 0.576, 12.636], [2.821, 0.724, 5.937], [3.421, 7.799, 12.805], [9.991, 2.781, 5.777], [4.991, 3.421, 11.298], [9.069, 2.975, 8.247], [5.008, 7.993, 13.451], [6.768, 6.92, 7.498], [9.789, 1.638, 8.804], [0.836, 6.633, 6.757], [1.362, 2.116, 13.143], [7.237, 9.408, 7.252], [6.418, 10.235, 11.445], [10.255, 1.773, 10.341], [6.209, 3.782, 17.42], [3.229, 7.18, 5.684], [1.272, 0.677, 5.423], [9.314, 5.903, 11.733], [6.901, 7.186, 18.793], [6.308, 8.483, 9.528], [8.114, 2.287, 15.426], [8.93, 5.43, 19.94], [7.434, 8.638, 16.279], [10.125, 5.372, 23.616], [2.068, 5.378, 23.656], [7.636, 3.63, 21.848], [7.214, 1.914, 17.223], [0.92, 0.122, 23.236], [0.803, 10.204, 18.093], [10.162, 3.622, 21.659], [2.069, 8.871, 23.656], [7.633, 5.647, 16.114], [4.869, 5.384, 23.598], [10.034, 0.407, 19.429], [3.5, 8.877, 22.121], [10.045, 3.564, 19.509], [2.62, 5.515, 18.105], [4.239, 6.723, 17.676], [4.871, 1.883, 23.599], [3.949, 8.783, 20.022], [10.162, 7.124, 21.66], [4.91, 7.129, 21.639], [8.914, 1.954, 20.121], [10.24, 8.77, 15.628], [8.753, 5.38, 22.144], [2.286, 4.992, 16.113], [8.752, 1.88, 22.143], [0.92, 7.124, 23.238], [7.638, 7.132, 21.848], [6.161, 0.132, 23.231], [4.869, 8.881, 23.595], [1.283, 8.773, 16.824], [0.921, 3.623, 23.238], [2.382, 0.124, 21.838], [4.91, 3.627, 21.643], [3.714, 0.27, 17.833], [1.49, 7.39, 18.357], [3.616, 5.5, 19.959], [6.162, 3.631, 23.231], [10.397, 5.826, 15.227], [6.108, 5.079, 19.618], [7.309, 5.382, 23.66], [3.685, 1.911, 20.08], [2.384, 3.627, 21.841], [10.125, 8.88, 23.615], [8.82, 7.347, 15.64], [0.08, 8.231, 12.465], [2.071, 1.873, 23.656], [3.485, 3.671, 17.972], [6.162, 7.131, 23.228], [6.028, 9.535, 18.508], [8.511, 0.378, 18.047], [5.026, 7.029, 19.526], [7.56, 5.257, 18.193], [5.987, 0.882, 16.039], [3.501, 1.876, 22.124], [7.312, 1.883, 23.666], [7.634, 0.133, 21.849], [4.938, 3.437, 19.342], [7.309, 8.883, 23.662], [3.5, 5.379, 22.123], [4.696, 0.197, 19.5], [2.381, 7.127, 21.836], [8.752, 8.882, 22.142], [0.87, 5.107, 19.164], [0.708, 2.091, 18.912], [6.051, 1.756, 19.024], [4.909, 0.13, 21.642], [10.129, 1.874, 23.612], [10.16, 0.12, 21.657], [10.338, 6.927, 19.466], [7.847, 8.886, 18.198], [5.228, 7.13, 14.759], [1.606, 9.169, 13.831], [2.44, 9.99, 15.786], [2.562, 6.056, 10.868], [6.346, 3.881, 13.632], [2.166, 1.69, 16.99], [4.123, 9.84, 11.149], [9.269, 8.874, 19.851], [8.787, 4.113, 14.579], [6.453, 1.044, 13.631], [4.865, 9.279, 16.321], [2.067, 7.434, 15.407], [5.242, 5.142, 15.683], [9.969, 10.099, 11.383], [1.585, 2.298, 14.707], [1.892, 5.701, 13.469], [8.798, 3.625, 17.941], [9.244, 7.128, 17.788]]}, "structure_after_r2SCAN": {"cell_angstrom": [10.5, 10.5, 29.0], "elements": "Si O O O O O Si O O O O O Si Si O Si O O O Si O O O Si O Si Si Si O O Si Si O Si Si Si O O O Si Si O Si O O Si O O O O O Si O Si O O O O Si O Si O Si O O O O O O O O O O O O O O O Hf Hf O O O O O Hf Hf Hf Hf O O O O O O O Hf O Hf Hf O Hf O Hf Hf O O O O O Hf O O O O O O Hf O O O Hf O O Hf Hf O Hf O O Hf O Hf Hf O Hf O O O O O O Hf Hf O Ca O O O Pr Ca O Pr Pr Pr O Ca Ca O O O O", "tags": "110111110011111110000100100001110110001000001000001010101010001011100111111222121221212111212211212222212221112112122112121111122212212211122211111111111111111111", "positions_angstrom": [[9.468, 2.349, 11.641], [8.366, 7.242, 13.577], [5.498, 1.942, 7.903], [5.894, 7.763, 12.003], [8.666, 1.128, 12.248], [4.451, 1.293, 12.496], [2.618, 7.039, 9.508], [10.501, 2.935, 12.747], [8.62, 5.064, 6.804], [3.021, 6.167, 8.11], [2.445, 2.86, 11.983], [8.531, 3.525, 11.057], [6.8, 8.716, 11.038], [5.664, 4.468, 12.176], [4.422, 5.361, 12.725], [9.253, 7.377, 12.252], [6.752, 5.336, 11.348], [2.45, 4.68, 5.901], [6.457, 4.384, 8.132], [3.416, 8.642, 6.365], [3.221, 0.674, 7.543], [8.343, 5.712, 9.314], [1.993, 8.897, 7.161], [6.089, 3.212, 7.081], [5.044, 9.528, 13.748], [8.752, 9.887, 7.426], [2.376, 6.126, 6.595], [6.188, 8.374, 7.916], [5.011, 3.895, 6.078], [3.732, 1.493, 10.007], [3.037, 6.143, 12.342], [3.873, 2.334, 11.462], [9.232, 0.253, 6.126], [8.245, 5.098, 10.792], [1.497, 5.882, 14.913], [0.744, 7.982, 7.687], [3.233, 3.182, 7.896], [9.786, 8.64, 7.598], [1.042, 7.54, 9.217], [7.53, 5.58, 7.92], [8.826, 3.444, 6.705], [0.48, 1.343, 7.744], [0.002, 1.269, 6.184], [3.533, 9.895, 5.334], [3.458, 8.322, 9.842], [3.462, 3.5, 6.297], [7.404, 2.807, 6.234], [4.726, 8.61, 7.298], [8.807, 0.345, 8.745], [3.287, 2.171, 5.39], [8.382, 8.291, 11.148], [3.953, 1.818, 8.445], [1.236, 0.534, 12.473], [2.821, 0.724, 5.937], [3.436, 7.72, 12.732], [9.991, 2.781, 5.777], [4.964, 3.47, 11.103], [9.069, 2.975, 8.247], [5.009, 7.963, 13.364], [6.768, 6.92, 7.498], [9.789, 1.638, 8.804], [0.836, 6.633, 6.757], [1.441, 2.053, 13.051], [7.237, 9.408, 7.252], [6.482, 10.212, 11.424], [10.305, 1.774, 10.315], [6.242, 3.754, 17.248], [3.229, 7.18, 5.684], [1.272, 0.677, 5.423], [9.359, 5.845, 11.697], [6.943, 7.144, 18.579], [6.289, 8.483, 9.512], [8.151, 2.292, 15.241], [8.977, 5.402, 19.739], [7.479, 8.638, 16.113], [10.192, 5.339, 23.422], [2.134, 5.345, 23.461], [7.702, 3.596, 21.653], [7.309, 1.909, 17.053], [0.986, 0.089, 23.042], [0.885, 10.173, 17.926], [10.229, 3.588, 21.465], [2.136, 8.838, 23.461], [7.652, 5.64, 15.946], [4.936, 5.351, 23.403], [10.095, 0.379, 19.237], [3.567, 8.843, 21.927], [10.084, 3.531, 19.319], [2.64, 5.46, 17.958], [4.27, 6.67, 17.485], [4.938, 1.85, 23.405], [3.995, 8.746, 19.83], [10.228, 7.09, 21.465], [4.977, 7.095, 21.444], [8.978, 1.917, 19.929], [10.296, 8.769, 15.462], [8.82, 5.346, 21.949], [2.248, 4.931, 15.982], [8.819, 1.846, 21.949], [0.987, 7.091, 23.044], [7.705, 7.098, 21.654], [6.227, 0.099, 23.037], [4.936, 8.848, 23.401], [1.341, 8.722, 16.673], [0.988, 3.59, 23.044], [2.448, 0.091, 21.643], [4.976, 3.594, 21.448], [3.804, 0.221, 17.661], [1.542, 7.343, 18.202], [3.67, 5.455, 19.767], [6.229, 3.597, 23.036], [10.37, 5.78, 15.035], [6.155, 5.053, 19.443], [7.376, 5.348, 23.466], [3.746, 1.883, 19.88], [2.451, 3.594, 21.646], [10.192, 8.847, 23.421], [8.867, 7.353, 15.5], [0.115, 8.185, 12.362], [2.138, 1.84, 23.461], [3.541, 3.627, 17.762], [6.229, 7.098, 23.033], [6.091, 9.479, 18.369], [8.577, 0.344, 17.857], [5.074, 7.002, 19.333], [7.59, 5.22, 18.019], [6.076, 0.841, 15.894], [3.568, 1.843, 21.929], [7.379, 1.85, 23.471], [7.701, 0.1, 21.655], [4.992, 3.398, 19.149], [7.376, 8.85, 23.467], [3.567, 5.346, 21.929], [4.77, 0.167, 19.324], [2.448, 7.093, 21.642], [8.819, 8.849, 21.948], [0.914, 5.072, 19.01], [0.732, 2.077, 18.67], [6.124, 1.724, 18.84], [4.975, 0.096, 21.448], [10.196, 1.84, 23.418], [10.227, 0.087, 21.462], [10.386, 6.896, 19.293], [7.9, 8.863, 18.032], [5.249, 7.136, 14.686], [1.665, 9.133, 13.715], [2.536, 9.89, 15.652], [2.614, 6.007, 10.793], [6.372, 3.74, 13.436], [2.228, 1.619, 16.853], [4.168, 9.85, 11.211], [9.32, 8.843, 19.668], [8.684, 4.195, 14.353], [6.539, 1.05, 13.554], [4.952, 9.273, 16.169], [2.04, 7.358, 15.241], [5.143, 5.16, 15.652], [10.059, 10.031, 11.241], [1.766, 2.168, 14.593], [1.902, 5.591, 13.341], [8.817, 3.578, 17.764], [9.31, 7.129, 17.603]]}, "notes_on_the_results": {"known_limit": "Where our DFT code holds a lanthanide's 4f shell in the core, it uses pslibrary's PAW files with an added f projector. That projector was set by agreement with VASP, so a repeat in VASP isn't wholly independent. "}, "run_times": ["melt and quench of 2 cells with the learned potential PET-MAD, 64 runs (162 atoms): 2,072 to 5,404 s each on 4 vCPUs (AMD EPYC, Intel Xeon).", "r²SCAN relaxation in our DFT code, 126 runs (162 atoms): 146 to 1,388 s each on 16 vCPUs (AMD EPYC, Intel Xeon).", "HSE06 single point in our DFT code, 4 runs (162 atoms): 453 to 1,267 s each on 16 vCPUs (AMD EPYC, Intel Xeon)."]}